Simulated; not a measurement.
{"formula": "Li4EuN2", "space_group": "I4_1/amd", "property": "optical response and colour of a metal", "method": {"name": "r²SCAN", "program": "dft", "known_error": "In our tests on 21 metals, its reflectance near 633 nm missed the measured one by 4 percentage points in the median, but by 19 to 28 in copper, TiN and AuAl₂, and in an earlier test by 38 in VN."}, "notes": ["The spectrum is that of independent particles, without local fields or spin–orbit coupling. The free electrons' damping isn't calculated, but taken as 0.1 eV. The transitions between bands are smeared by 0.1 eV, and their lifetimes, which would smooth peaks and dips, are left out.", "A reflectance is a flat surface's at normal incidence, and the colour is that of its mirror reflection in daylight. They and ε are means over polarisations. The film is free-standing and has that mean ε, and the sunlight is AM1.5G. The sphere is far smaller than the wavelength, and a value for a range is a mean over photon energy. The dip is the lowest clear local minimum from 390 to 750 nm, and its place is only rough.", "These are the figures of the magnetic order that is given, and can change much with that order. The plasma energy and colour can be far off if the moments are false. r²SCAN misplaces the f levels of Eu, so the transitions from or to them are unreliable.", "The remaining notes are on the crystal's structure and ground state.", "r²SCAN can make the volume of a compound of divalent Eu 5% too small. It also binds trivalent Eu too weakly, by about 0.6 eV for each Eu atom beyond its usual error, in our test against measurement.", "r²SCAN can choose the wrong magnetic order in a metal."], "caution": "Some of these results are doubtful; see the notes after them.", "structure": {"origin_choice": 2, "cell": {"a": 3.782, "c": 25.917}, "sites": [["Li", "8e", 0, 0.25, 0.3063], ["Li", "8e", 0, 0.25, 0.7707], ["Eu", "4a", 0, 0.75, 0.125], ["N", "8e", 0, 0.25, 0.0597]], "relaxed_in": "r²SCAN", "starting_structure": "a calculated one, made by putting other elements into a structure from the Materials Project or the Crystallography Open Database and relaxing it with the learned potential PET-OMat"}, "values": {"unscreened_plasma_energy_of_free_electrons_eV": null, "polarisation_of_plasmon_and_onset": "none, as they are those of the mean ε", "lowest_plasmon_eV": null, "interband_onset_eV": null, "reflectance_percent": {"450 nm": 22, "550 nm": 17, "633 nm": 19, "650 nm": 18}, "permittivity_at_633_nm": {"ε1": 5.3, "ε2": 2.8}, "dip_in_reflectance": {"wavelength_nm": 550, "reflectance_percent": 17}, "interband_ε2": {"0.5 eV": 7.8, "0.75 eV": 5.9, "1 eV": 4.4, "1.25 eV": 5.6, "1.5 eV": 4.0, "2 eV": 3.0, "3 eV": 3.5, "5 eV": 4.4}, "colour_CIELAB": {"L*": 50, "a*": 5, "b*": -7, "C*": 9}, "sunlight_absorbed_by_an_opaque_piece_percent": 77, "daylight_through_a_10_nm_film_percent": 75, "width_of_hyperbolic_range_eV": 0.0, "absorption_of_a_small_sphere_in_water_um2_per_um3": {"400 to 700 nm": 6.9, "700 to 1350 nm": 6.5}, "mean_interband_ε2_from_800_to_2500_nm": 5.5}, "ground_state": {"method": "r²SCAN", "program": "dft", "energy_above_hull_meV_per_atom": 3, "magnetic_order": "ferromagnetic", "kind_of_order_is_decided_in_this_method": false}, "notes_on_the_results": {"notes": ["In this method it is a semimetal, whose few free carriers depend on how the Fermi level is smeared. Their plasma energy comes out about 0.4 eV (0.4 across c and 0.3 along c), which is too rough to count as a value, and the plasmon gets none either.", "Up to 8 eV, the mean ε₂ of the transitions between bands has local peaks of 8.0 at 0.5 eV and 9.8 at 4.0 eV. It is already over 1 at 0.3 eV, the lowest energy that is looked at, so no onset is given.", "At 633 nm, depending on the polarisation, it reflects 20% across c and 18% along c, a contrast of 2 points.", "Between 0.5 and 5 eV, a small sphere of it in water absorbs with its most prominent peak at 2.10 eV, where its cross-section for each volume is 8.4 μm² per μm³ and ε is 4.4 + 3.3i for the polarisation that absorbs most. By 5 eV that cross-section has risen further, to 85. The sphere's plasmon needs ε₁ near −3.5 and a small ε₂.", "From 4.31 eV to 5.25 eV, ε₁ is negative for one polarisation and positive for another, and that is the widest of several such stretches. But to count as hyperbolic it has to be larger in size than ε₂ in both, and no such range is 0.05 eV wide. Within that stretch it comes nearest at 4.92 eV, where ε is −1.2 + 4.7i across c and 1.4 + 5.3i along c.", "The remaining notes are on the crystal's structure and ground state.", "The magnetic order is undecided, since the lowest states are too close to rank with confidence.", "r²SCAN puts europium's filled 4f states too high, which often closes a gap, and then makes its magnetic order unreliable. In that functional the crystal's electrons nearly fill whole bands, so the real one may well be a semiconductor."]}, "run_times": {"this_property": ["r²SCAN single point with independent-particle optics (14 atoms, 484 k-points, 242-point k-mesh for the optics, 131 bands, k·p interpolation between the k-points, spin-polarised): 41 s on 16 vCPUs (AMD EPYC)."]}}